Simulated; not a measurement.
{"series": "Films of Li2PtIn (space group F-43m) with diffuse faces", "what_changes": "the face and the current's direction", "about": "These values are gathered from the members' own records, and the series may have further members that aren't given here. A pair of members is compared in the methods that have both. The methods disagree on it if two put it in opposite orders, each by more than any stated margin, and it's otherwise too close to tell if one is within that margin. Signs are counted likewise. A percentage is null where the mean size is within the margin. Agreement between methods doesn't show that they're right.", "quantities": [{"quantity": "the resistivity at 10 nm and 295 K, in µΩ cm", "methods_and_checks": ["Plane-wave PAW DFT, on perfect crystals, each at its functional's own 0 K lattice. Each film or square line is a flawless single crystal at 295 K, with the bulk's bands, and with walls that are assumed to scatter every electron diffusely. Grain boundaries, liners, surface states and confinement are left out, so the narrowest widths only show that model's limit. It's solved in the relaxation-time approximation, in which each state takes the transport time of the nearest patch of the Fermi surface in the bulk's full Boltzmann solution for scattering by phonons. A mean is over 192 evenly spread orientations, as for long grains in series. This model passed its lab check on elemental metals' films. With diffuse faces the main method differed from 16 measured rises in resistivity of thin single-crystal films, of 6 elemental metals and nearly all from one laboratory, by 39% on average (12 too low), where our limit for passing is 50%, and gave about half of the one magnet's. It differed from 12 less certain values by a factor of 1.5 on average. An earlier study of this model missed a stricter limit on more films. Lines are unchecked. No compound has a firm check. The indices count a conventional cell whose a, b and c are 6.33, 6.33 and 6.33 Å."], "members": [{"member": "(001), with the current along [110]", "r²SCAN": 14.4, "PBEsol": 14.1, "RPBE": 16.3, "r²SCAN with spin–orbit coupling": 15.0}, {"member": "(001), with the current at right angles to [110]", "r²SCAN": 14.4, "PBEsol": 14.1, "RPBE": 16.3, "r²SCAN with spin–orbit coupling": 15.0}, {"member": "(110), with the current along [1-10]", "r²SCAN": 12.1, "PBEsol": 11.9, "RPBE": 14.0, "r²SCAN with spin–orbit coupling": 12.9}, {"member": "(110), with the current at right angles to [1-10]", "r²SCAN": 13.7, "PBEsol": 13.5, "RPBE": 15.6, "r²SCAN with spin–orbit coupling": 14.3}, {"member": "(111), with the current along [10-1]", "r²SCAN": 13.2, "PBEsol": 12.9, "RPBE": 15.1, "r²SCAN with spin–orbit coupling": 13.9}, {"member": "(111), with the current at right angles to [10-1]", "r²SCAN": 13.2, "PBEsol": 12.9, "RPBE": 15.1, "r²SCAN with spin–orbit coupling": 13.9}], "agreement": {"margin": 0.1, "all methods": {"on_each_member's_sign": {"agree": 6, "disagree": 0}, "on_each_pair's_order": {"agree": 13, "disagree": 0, "too_close_to_tell": 2}}, "PBEsol against r²SCAN": {"on_each_member's_sign": {"agree": 6, "disagree": 0}, "on_each_pair's_order": {"agree": 13, "disagree": 0, "too_close_to_tell": 2}, "mean_difference": -0.267, "mean_absolute_difference_as_percent_of_the_mean_size": 2.0, "mean_absolute_difference_in_changes_between_members_as_percent_of_their_mean_size": 5.1}, "RPBE against r²SCAN": {"on_each_member's_sign": {"agree": 6, "disagree": 0}, "on_each_pair's_order": {"agree": 13, "disagree": 0, "too_close_to_tell": 2}, "mean_difference": 1.9, "mean_absolute_difference_as_percent_of_the_mean_size": 14.1, "mean_absolute_difference_in_changes_between_members_as_percent_of_their_mean_size": 0.0}, "r²SCAN with spin–orbit coupling against r²SCAN": {"on_each_member's_sign": {"agree": 6, "disagree": 0}, "on_each_pair's_order": {"agree": 13, "disagree": 0, "too_close_to_tell": 2}, "mean_difference": 0.667, "mean_absolute_difference_as_percent_of_the_mean_size": 4.9, "mean_absolute_difference_in_changes_between_members_as_percent_of_their_mean_size": 9.0}}}]}